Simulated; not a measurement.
{"material": "amorphous SiO₂/largely crystalline HfO₂ with an oxide layer of 50% Ce and 50% Te", "family": "dipole layers between amorphous silica and largely crystalline hafnia", "design": {"dopant": "Ce", "codopant": "Te", "share": 50}, "added_cations_1e14_per_cm2": {"Ce": 3.63, "Te": 3.63}, "method": "Learned potentials made this structure. NEP89 quenched the two films, and PET-MAD relaxed them, and then, with every mass set to 25 u, melted the middle of the stack at 5000 K, held it at 3200 K for 4.5 ps, cooled it to 1400 K in 9 ps and then to 100 K, and relaxed it. r²SCAN at 500 eV (PAW, Γ point, dipole correction) then relaxed it for up to 12 steps, towards 0.12 eV/Å. Atoms tagged 0 stayed where the potentials put them, and those tagged 2 moved as one body. The undoped stacks' and crystalline oxides' values were calculated beforehand in the DFT code, with the same PAW files. A threshold shift is the vacuum step of a blank, which is the same stack with a layer of HfO₂, less this stack's.", "check_against_measurements": "This method missed its check: for six elements, differences between mean shifts were 0.32 V off, where 0.25 was allowed and predicting no change gives 0.44. That supports a large change's direction, and not its size. The other quantities are unchecked. No measured shift was compared for Ce. No measured shift was compared for Te.", "limits": "There is no silicon channel, gate metal or fixed charge, and the layer was put at the interface by hand. The potentials have no explicit long-range electrostatics. PET-MAD's energies favour large dipoles more than r²SCAN's do, so it probably exaggerates differences between layers. The slab's free faces can set its gap. The melt's height is fixed by an assumed volume for each oxide, which the added thickness mostly repeats.", "note": "This is one small glass. Its step scatters from glass to glass by 0.6 to 1.2 V, depending on the layer, so only the mean of many is a prediction. A state's shares are as the DFT code divides it among the atoms, and another division would give other shares.", "zero_of_the_shifts": "The blank only adds HfO₂ to HfO₂, which should shift nothing, yet its vacuum step lies 0.26 ± 0.05 V from that of the stack with no layer, for an unknown cause. So the zero of these shifts is unsure by about that much, and those from the blank were mostly more negative than the measured ones.", "threshold_shift_of_all_cells_V": {"mean": -0.607, "standard_error": 0.07, "cells": 121, "mean_from_the_stack_with_no_layer": -0.352}, "r2SCAN": {"vacuum_step_hafnia_less_silica_eV": -1.249, "slab_gap_eV": 1.512, "highest_filled_state_shares": {"O": 0.95, "Si": 0.0, "Hf": 0.04, "Te": 0.0, "Ce": 0.0}, "lowest_empty_state_shares": {"O": 0.03, "Si": 0.0, "Hf": 0.0, "Te": 0.0, "Ce": 0.97}, "threshold_shift_V": -0.395, "largest_force_left_eV_per_angstrom": 0.101, "dopants": {"Ce": {"effective_coordination_number": 5.2, "oxygen_bond_angstrom": 2.241, "share_of_its_oxygens_on_Si": 0.15, "share_of_its_oxygens_on_Hf": 0.6}, "Te": {"effective_coordination_number": 3.04, "oxygen_bond_angstrom": 1.9, "share_of_its_oxygens_on_Si": 0.18, "share_of_its_oxygens_on_Hf": 0.36}}, "Si_O_Si_bridges": 45, "oxygens_on_one_Si": 6, "O_O_bonds": 0}, "structure_from_the_learned_potentials": {"cell_angstrom": [10.5, 10.5, 29.0], "elements": "O Si Si O O Si Si O O Si O O Si O O O O O Si O O O O O O O O O Si O O Si O O O Si Si O O O Si O O O Si O O Si O O Si Si Si O Si O O O O Si O O Si Si Si O Si Si O O O O O O Hf O Hf Hf O O O O Hf Hf O Hf O O O O O O Hf Hf O O Hf Hf O O Hf O O Hf Hf O O O O Hf Hf O O Hf O O Hf O O O O O Hf O O Hf O Hf O Hf O O O O Hf O O O Hf O O O O Hf O Te O O O Te Te O O O O Ce O Ce O O O O Te O Ce Ce O O", "tags": "011101000001011010001111010101010000000011110111101000111001010111011001112211222121221112221211221122122221111211211122121212111222221211221121111111111111111111111111", "positions_angstrom": [[0.079, 10.281, 7.411], [7.723, 2.136, 11.393], [7.007, 5.669, 10.671], [0.79, 3.492, 9.523], [1.404, 2.57, 7.207], [6.502, 3.024, 8.905], [5.028, 10.358, 6.775], [2.867, 2.865, 5.097], [10.083, 4.404, 7.43], [9.795, 4.608, 5.819], [2.537, 8.238, 8.179], [7.932, 5.583, 11.99], [1.362, 2.436, 5.585], [8.871, 8.461, 11.383], [4.272, 0.119, 10.575], [9.0, 10.304, 5.252], [7.485, 6.936, 9.741], [5.268, 10.115, 8.354], [1.043, 3.939, 8.007], [8.203, 4.44, 5.468], [8.605, 9.224, 8.943], [5.535, 6.036, 11.343], [2.41, 1.564, 9.772], [5.198, 1.706, 14.181], [4.459, 1.349, 6.471], [0.631, 8.88, 9.992], [0.972, 0.906, 5.195], [4.286, 8.023, 10.098], [0.024, 10.211, 5.773], [0.589, 4.846, 11.94], [4.045, 9.175, 6.242], [3.929, 1.726, 10.352], [6.815, 3.069, 7.251], [0.403, 8.743, 5.252], [2.076, 5.134, 7.612], [9.358, 0.05, 8.463], [3.682, 5.298, 7.834], [0.218, 3.483, 5.058], [10.279, 6.094, 5.369], [7.656, 1.917, 5.132], [4.176, 6.475, 10.611], [6.34, 9.494, 14.113], [6.43, 3.044, 11.854], [3.948, 2.346, 11.835], [0.621, 7.326, 5.992], [3.976, 5.441, 9.393], [7.502, 2.048, 9.765], [5.046, 9.444, 9.812], [6.489, 9.225, 10.502], [2.228, 7.192, 5.781], [10.48, 8.754, 11.525], [4.264, 2.882, 5.943], [7.805, 0.562, 5.997], [8.265, 0.832, 7.542], [0.882, 1.977, 10.16], [4.994, 2.438, 9.312], [6.78, 4.507, 9.544], [6.435, 10.212, 5.993], [4.238, 3.925, 7.2], [1.322, 6.147, 11.382], [4.31, 6.599, 7.08], [1.158, 6.414, 9.783], [3.308, 7.849, 6.79], [10.406, 3.425, 12.421], [1.116, 7.778, 8.871], [10.162, 0.998, 9.595], [7.058, 3.302, 5.68], [7.858, 8.448, 10.138], [2.944, 6.218, 11.645], [5.545, 3.432, 5.063], [0.199, 7.421, 7.577], [7.623, 0.694, 12.102], [9.994, 7.472, 20.235], [1.324, 8.806, 15.148], [4.35, 3.761, 22.416], [0.468, 3.764, 23.89], [5.869, 9.165, 19.838], [0.979, 10.124, 16.635], [5.765, 5.516, 21.933], [3.235, 5.511, 22.128], [2.91, 0.26, 23.938], [8.339, 3.972, 16.424], [7.013, 2.01, 23.516], [8.598, 3.845, 18.541], [8.487, 5.512, 22.128], [7.014, 9.01, 23.516], [1.853, 0.255, 20.277], [9.593, 0.199, 16.148], [9.714, 0.22, 20.126], [8.159, 7.26, 23.94], [5.718, 3.764, 23.888], [5.762, 2.014, 21.931], [9.654, 2.365, 15.645], [1.764, 9.009, 23.518], [4.557, 0.26, 20.315], [9.544, 3.343, 20.214], [1.764, 5.51, 23.518], [4.351, 7.261, 22.417], [6.277, 6.231, 15.164], [6.594, 3.44, 18.476], [1.764, 2.01, 23.516], [0.468, 0.264, 23.889], [4.542, 3.654, 15.9], [9.601, 3.761, 22.416], [9.6, 7.263, 22.416], [0.468, 7.266, 23.892], [0.513, 2.015, 21.932], [8.699, 7.798, 14.11], [4.116, 1.836, 18.282], [8.904, 7.119, 18.507], [5.751, 5.521, 19.684], [3.236, 9.01, 22.128], [8.163, 6.924, 16.709], [6.221, 4.544, 16.339], [8.159, 0.26, 23.939], [1.666, 3.584, 19.597], [8.403, 10.478, 17.977], [7.469, 8.494, 18.886], [2.909, 7.258, 23.941], [3.236, 2.013, 22.127], [9.896, 9.032, 18.032], [8.486, 9.012, 22.128], [3.203, 10.495, 18.672], [2.91, 3.76, 23.942], [4.714, 3.872, 20.278], [9.6, 0.262, 22.415], [3.03, 0.129, 16.547], [5.529, 2.074, 19.654], [7.156, 9.88, 16.608], [4.349, 0.262, 22.415], [5.718, 0.265, 23.889], [0.515, 5.516, 21.934], [8.486, 2.012, 22.126], [5.717, 7.264, 23.892], [0.537, 9.175, 19.842], [0.514, 9.014, 21.932], [1.852, 8.981, 18.302], [10.167, 5.334, 18.249], [7.015, 5.51, 23.518], [5.765, 9.014, 21.933], [4.746, 9.17, 18.247], [7.752, 5.635, 19.382], [8.16, 3.76, 23.94], [0.517, 1.87, 19.783], [0.834, 2.235, 11.777], [2.892, 8.309, 14.25], [9.264, 1.986, 17.923], [1.356, 1.168, 18.048], [3.542, 10.063, 13.767], [5.208, 3.442, 13.226], [5.312, 0.119, 13.039], [8.447, 1.55, 14.404], [10.156, 3.636, 14.015], [9.002, 3.067, 11.685], [1.061, 1.58, 15.454], [2.959, 2.24, 16.276], [6.75, 3.961, 14.312], [6.132, 8.026, 16.492], [4.003, 7.962, 15.676], [0.015, 9.94, 12.583], [5.493, 5.902, 17.722], [4.975, 7.281, 20.259], [1.566, 5.042, 18.457], [0.701, 7.428, 12.163], [8.27, 5.86, 14.136], [8.676, 10.049, 13.889], [1.642, 4.046, 16.889], [6.915, 0.581, 19.297]]}, "structure_after_r2SCAN": {"cell_angstrom": [10.5, 10.5, 29.0], "elements": "O Si Si O O Si Si O O Si O O Si O O O O O Si O O O O O O O O O Si O O Si O O O Si Si O O O Si O O O Si O O Si O O Si Si Si O Si O O O O Si O O Si Si Si O Si Si O O O O O O Hf O Hf Hf O O O O Hf Hf O Hf O O O O O O Hf Hf O O Hf Hf O O Hf O O Hf Hf O O O O Hf Hf O O Hf O O Hf O O O O O Hf O O Hf O Hf O Hf O O O O Hf O O O Hf O O O O Hf O Te O O O Te Te O O O O Ce O Ce O O O O Te O Ce Ce O O", "tags": "011101000001011010001111010101010000000011110111101000111001010111011001112211222121221112221211221122122221111211211122121212111222221211221121111111111111111111111111", "positions_angstrom": [[0.079, 10.281, 7.411], [7.906, 2.142, 11.363], [7.078, 5.683, 10.602], [0.828, 3.447, 9.51], [1.404, 2.57, 7.207], [6.565, 3.008, 8.906], [5.028, 10.358, 6.775], [2.867, 2.865, 5.097], [10.083, 4.404, 7.43], [9.795, 4.608, 5.819], [2.537, 8.238, 8.179], [8.061, 5.593, 11.871], [1.362, 2.436, 5.585], [8.934, 8.426, 11.365], [4.367, 0.136, 10.631], [9.0, 10.304, 5.252], [7.507, 6.963, 9.679], [5.268, 10.115, 8.354], [1.043, 3.939, 8.007], [8.203, 4.44, 5.468], [8.629, 9.218, 8.932], [5.621, 6.041, 11.311], [2.512, 1.543, 9.73], [5.284, 1.741, 14.195], [4.459, 1.349, 6.471], [0.672, 8.864, 10.002], [0.972, 0.906, 5.195], [4.358, 8.032, 10.069], [0.024, 10.211, 5.773], [0.77, 4.809, 11.822], [4.045, 9.175, 6.242], [4.007, 1.746, 10.385], [6.815, 3.069, 7.251], [0.403, 8.743, 5.252], [2.076, 5.134, 7.612], [9.358, 0.05, 8.463], [3.682, 5.298, 7.834], [0.218, 3.483, 5.058], [10.279, 6.094, 5.369], [7.656, 1.917, 5.132], [4.261, 6.488, 10.575], [6.548, 9.592, 14.12], [6.564, 2.963, 11.838], [4.051, 2.417, 11.836], [0.621, 7.326, 5.992], [4.016, 5.434, 9.386], [7.62, 2.067, 9.744], [5.1, 9.465, 9.821], [6.548, 9.251, 10.521], [2.228, 7.192, 5.781], [10.536, 8.72, 11.532], [4.264, 2.882, 5.943], [7.805, 0.562, 5.997], [8.265, 0.832, 7.542], [0.973, 1.918, 10.099], [5.078, 2.414, 9.313], [6.835, 4.506, 9.511], [6.435, 10.212, 5.993], [4.238, 3.925, 7.2], [1.425, 6.16, 11.329], [4.31, 6.599, 7.08], [1.216, 6.413, 9.746], [3.308, 7.849, 6.79], [10.598, 3.405, 12.305], [1.127, 7.782, 8.859], [10.212, 0.968, 9.584], [7.058, 3.302, 5.68], [7.903, 8.453, 10.139], [3.032, 6.274, 11.617], [5.545, 3.432, 5.063], [0.199, 7.421, 7.577], [7.904, 0.719, 12.105], [10.744, 7.612, 20.019], [1.85, 8.647, 15.112], [5.138, 3.916, 22.195], [1.256, 3.919, 23.67], [6.59, 9.314, 19.627], [1.627, 10.177, 16.416], [6.554, 5.671, 21.713], [4.024, 5.666, 21.907], [3.698, 0.415, 23.718], [8.925, 4.155, 16.228], [7.802, 2.165, 23.296], [9.29, 4.017, 18.334], [9.275, 5.666, 21.908], [7.803, 9.165, 23.296], [2.616, 0.406, 20.031], [10.242, 0.302, 15.949], [10.463, 0.386, 19.894], [8.947, 7.414, 23.72], [6.507, 3.919, 23.668], [6.551, 2.169, 21.71], [10.181, 2.446, 15.519], [2.553, 9.164, 23.297], [5.276, 0.384, 20.083], [10.313, 3.498, 19.964], [2.553, 5.665, 23.298], [5.139, 7.416, 22.197], [6.854, 6.202, 15.017], [7.274, 3.593, 18.285], [2.552, 2.165, 23.296], [1.257, 0.419, 23.669], [5.017, 3.838, 15.804], [10.39, 3.916, 22.196], [10.389, 7.418, 22.196], [1.256, 7.42, 23.672], [1.302, 2.17, 21.712], [8.813, 7.896, 14.074], [4.788, 1.935, 18.042], [9.599, 7.286, 18.333], [6.454, 5.657, 19.502], [4.025, 9.165, 21.908], [8.697, 7.076, 16.608], [6.778, 4.561, 16.248], [8.948, 0.415, 23.718], [2.392, 3.713, 19.108], [9.094, 10.594, 17.782], [8.266, 8.729, 18.787], [3.697, 7.413, 23.72], [4.024, 2.168, 21.907], [10.63, 9.161, 17.812], [9.274, 9.167, 21.908], [3.93, 10.569, 18.404], [3.699, 3.915, 23.721], [5.417, 4.006, 20.069], [10.388, 0.417, 22.195], [3.649, 0.189, 16.297], [6.185, 2.203, 19.425], [7.892, 9.939, 16.364], [5.138, 0.417, 22.195], [6.506, 0.42, 23.668], [1.304, 5.67, 21.713], [9.275, 2.167, 21.906], [6.506, 7.419, 23.671], [1.275, 9.324, 19.632], [1.303, 9.169, 21.712], [2.576, 9.063, 18.101], [10.828, 5.513, 17.983], [7.803, 5.665, 23.297], [6.553, 9.169, 21.713], [5.496, 9.276, 17.999], [8.45, 5.793, 19.191], [8.949, 3.915, 23.72], [1.276, 2.018, 19.572], [0.947, 2.152, 11.719], [3.361, 8.054, 14.2], [9.872, 2.144, 17.682], [1.976, 1.233, 17.814], [3.842, 9.781, 13.484], [5.481, 3.495, 13.266], [5.522, 0.163, 13.012], [8.764, 1.676, 14.48], [10.478, 3.686, 13.891], [9.148, 3.13, 11.643], [1.633, 1.708, 15.232], [3.485, 2.352, 16.086], [7.108, 3.882, 14.22], [6.746, 8.091, 16.245], [4.544, 7.859, 15.573], [0.151, 9.901, 12.58], [6.128, 6.012, 17.561], [5.707, 7.441, 20.041], [2.23, 5.218, 18.046], [0.72, 7.361, 12.163], [8.703, 5.892, 13.932], [8.912, 10.157, 13.975], [2.157, 4.278, 16.461], [7.592, 0.754, 19.031]]}, "run_times": ["melt and quench of 2 cells with the learned potential PET-MAD, 64 runs (168 atoms): 3,313 to 7,117 s each on 4 vCPUs (AMD EPYC).", "r²SCAN relaxation, 127 runs (168 atoms): 425 to 18,325 s each on 16 vCPUs (AMD EPYC, Intel Xeon).", "HSE06 single point, 4 runs (168 atoms): 764 to 3,109 s each on 16 vCPUs (AMD EPYC, Intel Xeon)."]}